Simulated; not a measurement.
{"subject": "A step of wet etching: the Al–N bond of Al(OH)₂(H₂O)–NHAl(OH)₂(H₂O), attacked in water by HF with H₃O⁺, with 3 further water molecules", "context": "The cluster is a free molecule that stands for one site of AlN, with no lattice to hold it. A metal starts with at most four neighbours here, fewer than it has in many solids, and so may react far more easily than its film. Its levels include its uptake of water, which is taken to be fast, so they aren't like for like with a nonmetal's. It can take up only the case's own few waters, which it shares with any second metal, so it may still have too few. The etchant is met in acidified HF. Clusters and etchants are crossed systematically, so this needn't be a workable etch, and one step's rate isn't a film's etch rate.", "cluster_smiles": "[OH][Al]([OH])(<-[OH2])[NH:2][Al:1]([OH])([OH])<-[OH2]", "etchant_smiles": "[FH:3].[OH3+]", "numbered_atoms": "1 is the centre, 2 leaves it, and 3 or an atom like it attacks. Protons on N, O, S and halogens are free to move, so the names are of the starting forms.", "total_charge": 1, "method": {"search": "A learned potential (OrbMol-v2), with a correction for the solvent that we fitted to DFT, searched at random for the complexes, intermediates and saddles, with protons passing directly or by way of the other molecules. It kept only paths on which the named etchant breaks the named bond, though a water may bind the centre too, and which leave the cluster's other bonds whole. So an attack by another of the molecules, on another bond or on a capping group may be faster. It also left out structures with a further bridge to a metal, which can be much lower. Most of that search ran on a quicker network that we taught to copy the potential, which then refined the lowest. A second search tried more of the waters on each metal, and other ways of sharing them and their protons, at the minima and saddles of the likelier paths, and a third did so again at those that then seemed to decide the barrier. DFT converged those that seemed clearly lower, and ωB97M-V chose among them. B3LYP-D4 binds each of a metal's ligands about 10 kJ/mol more weakly than ωB97M-V. That, and its liking for H₃O⁺, were then allowed for in choosing those forms, the paths and the side wells. All structures are closed shells, so no path by way of radicals, or of the solid's own electrons and holes, was searched.", "structures_and_vibrations": "B3LYP-D4 in PySCF, in a C-PCM continuum of water with SMD's radii (but at least 2 Å for metals), then converged the lowest candidates, followed each saddle downhill to both its ends by relaxations in short steps, and gave the vibrations, by differences of its forces. Its basis is def2-SVP on H to F, and def2-TZVP on heavier atoms without the main groups' f functions, with diffuse functions on N, chalcogens and halogens. Every structure, vibration and energy here is from DFT or beyond. ", "energies": "Final energies are single points by PySCF, in the def2-TZVPD basis with density fitting, in SMD's continuum of water at 25 °C, with SMD18's radii for Br and I and at least 2 Å for each metal. Elements past Kr have def2's scalar-relativistic core potentials, and there is no other relativity, no spin–orbit coupling and no counterpoise correction. The second continuum is C-PCM, with 1.2 times the van der Waals radii (1.32 Å for H, and at least 2.4 Å for metals) and no surface tensions. The values in a vacuum are on the same structures. There most ions with two or more negative charges don't bind their last electrons, which only the basis holds in. CCSD(T) is a composite estimate of its basis limit in a vacuum, with ωB97M-V's solvation energy added: Hartree–Fock in quadruple zeta, MP2's correlation extrapolated from triple and quadruple zeta (both by PySCF), and Psi4's DLPNO-CCSD(T) less its local MP2 in triple zeta, with its normal cut-offs, but for a tight one on pairs and looser ones on triples. The bases are jun-cc-pV(n+d)Z for H, B to F and Al to Cl, cc-pwCVnZ for the d block, and aug-cc-pwCVnZ less its highest diffuse shell for the heavier p block, with core potentials from Cu on. The d block's outer cores and the heavier p block's d shells are correlated, and other cores are frozen. On 14 small reactions of ours, the local approximation was 0.014 eV (0.6% of their mean size) from canonical CCSD(T) on average, and at most 0.04 eV (3%), and bound every complex a little too weakly.", "charges_and_bond_orders": "Charges, Wiberg's bond orders (both in intrinsic atomic orbitals) and frontier levels are ωB97M-V's in SMD. Atoms are numbered by their lines in that point's own structure, and angles are in degrees.", "free_energies": "A free energy adds to each method's energy the zero-point and thermal terms of a rigid rotor and harmonic oscillator, with Grimme's free-rotor entropy for soft modes, at 1 mol/L. Each state is the lowest arrangement that was found for it, with no symmetry number or entropy of conformers, so values are for one bond. Changes of conformer and of hydrogen bonds, the moves of protons away from an intermediate's centre or within the reactants' and products' complexes, and a metal's uptake of water are all taken to be fast.", "barriers_and_rates": "The barrier is the largest rise in free energy along the path, from the separate reactants, their complex, or any intermediate that is reached before that rise's top. B3LYP-D4, with estimated thermal terms, judges which minima off the path are so reached. But where such a minimum seemed deep enough to raise the barrier, and its way in lay within about 30 kJ/mol of that top, ωB97M-V at 25 °C settles it for all methods. Every method's barrier is along the path that is lowest by ωB97M-V, which needn't be its own lowest. Rates are Eyring's, with no tunnelling or recrossing. The continuum is that of pure water at 25 °C at every temperature, which is a rough stand-in for a hot or concentrated bath, and its own entropy is counted in the energy. Bringing molecules together costs a gas's entropy here, so a barrier from the separate reactants probably grows too fast with temperature, by roughly 15 kJ/mol in 100 K, and these rates give no reliable activation energy."}, "known_errors": "These calculations missed their check against measurements, in every method. On 31 measured rates of molecules in water, ωB97M-V's barriers are 13 kJ/mol (17%) off on average, which is over a hundredfold in rate. It orders 49 of 53 clearly different pairs of molecules' rates rightly, but its differences are about as far off as the measured ones are large. Against 19 etch rates of Si, Ge and their compounds, each taken as one site's barrier, it's 27 kJ/mol (30%) off, and orders only 16 of 21 clear pairs rightly, so it doesn't predict selectivities. Its 22 activation energies are 30 kJ/mol (51%) too low on average. No molecule tested an oxidation, fluoride's attack on Si, or any bond of Si or Ge but Si–O, and nothing tested HfO₂, ZrO₂, a low-k film or any III–V compound but AlN. For metals, ωB97M-V's barriers are 15 kJ/mol (29%) too low on average for eight exchanges on dissolved Al and Ga. Against nine etch rates of metals' oxides they are 44 (54%) too low, and order only 8 of 14 clear pairs rightly. In our own tests, three new searches in place of the one, with an earlier and less thorough way of following them up, moved 102 barriers by 4 kJ/mol (6%) on average, 13 of them by over 10, and by at most 26. Converging and vibrating the structures again in a triple-zeta basis on every atom moved 21 smaller cases' barriers by 1.2 kJ/mol (1.4%) on average, and by at most 4. The forces leave out the grid's response. Adding it, on a finer grid, moved 34 structures' free energies by 0.3 kJ/mol on average (0.4% of a typical barrier), and by at most 3.", "separate_reactants": {"about": "The zero of every level is the cluster alone at 1 mol/L, and the etchant together with its waters at 1 mol/L, each in the continuum. That leaves out the coming together of HF and H₃O⁺ from a dilute bath, whose free energy is +21 kJ/mol by ωB97M-V at 1 mol/L, from three waters round each. The cluster's form has NH₂(Al)(Al) and OH(Al) in place of the named form's NH(Al)(Al) and OH₂(Al), since none was found that is clearly lower by ωB97M-V. Its metal has taken up no more water there, so the other levels include any that it then binds.", "cluster": {"centre": "Al6", "centre's_charge": 1.55, "centre's_neighbours": [{"atoms": "Al6–N5", "group": "NH₂(Al), which leaves", "length_ang": 1.929, "bond_order": 0.43, "charge": -1.07, "hydrogen_bonds_accepted": 0}, {"atoms": "Al6–O7", "group": "OH", "length_ang": 1.746, "bond_order": 0.65, "charge": -0.99, "hydrogen_bonds_accepted": 0, "angle_from_the_leaving_atom": 110}, {"atoms": "Al6–O8", "group": "OH", "length_ang": 1.745, "bond_order": 0.66, "charge": -0.99, "hydrogen_bonds_accepted": 0, "angle_from_the_leaving_atom": 112}, {"atoms": "Al6–O9", "group": "OH", "length_ang": 1.787, "bond_order": 0.53, "charge": -0.9, "hydrogen_bonds_accepted": 1, "angle_from_the_leaving_atom": 99}], "highest_filled_eV": -10.821, "lowest_empty_eV": 0.446}, "etchant_with_its_waters": {"molecules": "HF + H₃O⁺ + 3 H₂O", "highest_filled_eV": -12.274, "imaginary_modes_counted_as_real_per_cm": ["30i"]}}, "mechanism": "binding first: the metal takes a new group, beside its waters or in place of one, and the bond breaks afterwards", "lowest_path_found": [{"point": "the reactants' complex", "molecules": "Al₂H₁₅NO₈²⁺ + F⁻ + 2 H₂O", "free_energy_at_25_C_kJ_per_mol": {"ωB97M-V": -76.2, "PBE0-D3(BJ)": -65.5, "r²SCAN-D4": -74.8, "LC-ωPBE-D3(BJ)": -71.7, "CCSD(T)": -72.5, "ωB97M-V in C-PCM": -94.2}, "energy_without_thermal_terms_by_ωB97M-V_kJ_per_mol": -167.1, "centre": "Al6", "centre's_charge": 1.48, "centre's_neighbours": [{"atoms": "Al6–N5", "group": "NH₂(Al), which leaves", "length_ang": 1.969, "bond_order": 0.43, "charge": -1.05, "hydrogen_bonds_accepted": 0}, {"atoms": "Al6–O7", "group": "OH₂", "length_ang": 1.929, "bond_order": 0.39, "charge": -0.73, "hydrogen_bonds_accepted": 0, "angle_from_the_leaving_atom": 176}, {"atoms": "Al6–O8", "group": "OH₂", "length_ang": 1.912, "bond_order": 0.39, "charge": -0.73, "hydrogen_bonds_accepted": 0, "angle_from_the_leaving_atom": 90}, {"atoms": "Al6–O9", "group": "OH₂", "length_ang": 1.94, "bond_order": 0.37, "charge": -0.72, "hydrogen_bonds_accepted": 0, "angle_from_the_leaving_atom": 93}, {"atoms": "Al6–O11", "group": "OH₂", "length_ang": 1.928, "bond_order": 0.37, "charge": -0.72, "hydrogen_bonds_accepted": 0, "angle_from_the_leaving_atom": 90}, {"atoms": "Al6–O13", "group": "OH₂", "length_ang": 1.953, "bond_order": 0.36, "charge": -0.72, "hydrogen_bonds_accepted": 0, "angle_from_the_leaving_atom": 92}]}, {"point": "saddle 1", "what": "Between the two ends of its descents, Al6–F10 forms.", "unstable_mode_per_cm": "120i", "that_mode_mostly_changes": ["Al6–F10"], "free_energy_at_25_C_kJ_per_mol": {"ωB97M-V": -50.1, "PBE0-D3(BJ)": -34.4, "r²SCAN-D4": -48.1, "LC-ωPBE-D3(BJ)": -44.0, "CCSD(T)": -42.2, "ωB97M-V in C-PCM": -58.3}, "energy_without_thermal_terms_by_ωB97M-V_kJ_per_mol": -140.6, "centre": "Al6", "centre's_charge": 1.49, "centre's_neighbours": [{"atoms": "Al6–N5", "group": "NH₂(Al), which leaves", "length_ang": 1.915, "bond_order": 0.46, "charge": -1.04, "hydrogen_bonds_accepted": 0}, {"atoms": "Al6–O7", "group": "OH", "length_ang": 1.792, "bond_order": 0.55, "charge": -0.94, "hydrogen_bonds_accepted": 1, "angle_from_the_leaving_atom": 98}, {"atoms": "Al6–O8", "group": "OH", "length_ang": 1.796, "bond_order": 0.51, "charge": -0.92, "hydrogen_bonds_accepted": 1, "angle_from_the_leaving_atom": 111}, {"atoms": "Al6–O9", "group": "OH", "length_ang": 1.757, "bond_order": 0.65, "charge": -0.99, "hydrogen_bonds_accepted": 0, "angle_from_the_leaving_atom": 118}, {"atoms": "Al6–F10", "group": "F", "length_ang": 2.518, "bond_order": 0.15, "charge": -0.66, "hydrogen_bonds_accepted": 1, "angle_from_the_leaving_atom": 78}]}, {"point": "intermediate 1", "what": "an intermediate with the bond whole, and a new group other than water on the metal", "molecules": "Al₂H₁₃NO₇F⁺ + 3 H₂O", "free_energy_at_25_C_kJ_per_mol": {"ωB97M-V": -107.3, "PBE0-D3(BJ)": -93.7, "r²SCAN-D4": -102.5, "LC-ωPBE-D3(BJ)": -98.9, "CCSD(T)": -106.5, "ωB97M-V in C-PCM": -120.1}, "energy_without_thermal_terms_by_ωB97M-V_kJ_per_mol": -204.5, "centre": "Al6", "centre's_charge": 1.5, "centre's_neighbours": [{"atoms": "Al6–N5", "group": "NH₂(Al), which leaves", "length_ang": 1.972, "bond_order": 0.42, "charge": -1.04, "hydrogen_bonds_accepted": 0}, {"atoms": "Al6–O7", "group": "OH₂", "length_ang": 1.951, "bond_order": 0.36, "charge": -0.72, "hydrogen_bonds_accepted": 0, "angle_from_the_leaving_atom": 88}, {"atoms": "Al6–O8", "group": "OH₂", "length_ang": 1.947, "bond_order": 0.35, "charge": -0.71, "hydrogen_bonds_accepted": 0, "angle_from_the_leaving_atom": 89}, {"atoms": "Al6–O9", "group": "OH₂", "length_ang": 1.959, "bond_order": 0.35, "charge": -0.72, "hydrogen_bonds_accepted": 0, "angle_from_the_leaving_atom": 95}, {"atoms": "Al6–F10", "group": "F", "length_ang": 1.755, "bond_order": 0.49, "charge": -0.69, "hydrogen_bonds_accepted": 0, "angle_from_the_leaving_atom": 175}, {"atoms": "Al6–O13", "group": "OH₂", "length_ang": 1.972, "bond_order": 0.35, "charge": -0.72, "hydrogen_bonds_accepted": 0, "angle_from_the_leaving_atom": 88}]}, {"point": "saddle 2", "what": "Between the two ends of its descents, Al6–N5 breaks and H18 moves from O8 to N5.", "unstable_mode_per_cm": "182i", "that_mode_mostly_changes": ["N5–H18", "N5–Al6"], "free_energy_at_25_C_kJ_per_mol": {"ωB97M-V": -30.3, "PBE0-D3(BJ)": -20.0, "r²SCAN-D4": -30.5, "LC-ωPBE-D3(BJ)": -18.0, "CCSD(T)": -30.0, "ωB97M-V in C-PCM": -41.7}, "energy_without_thermal_terms_by_ωB97M-V_kJ_per_mol": -124.4, "centre": "Al6", "centre's_charge": 1.55, "centre's_neighbours": [{"atoms": "Al6–N5", "group": "NH₂(Al), which leaves", "length_ang": 2.89, "bond_order": 0.12, "charge": -1.06, "hydrogen_bonds_accepted": 1}, {"atoms": "Al6–O7", "group": "OH₂", "length_ang": 1.869, "bond_order": 0.41, "charge": -0.74, "hydrogen_bonds_accepted": 0, "angle_from_the_leaving_atom": 89}, {"atoms": "Al6–O8", "group": "OH₂", "length_ang": 1.918, "bond_order": 0.36, "charge": -0.72, "hydrogen_bonds_accepted": 0, "angle_from_the_leaving_atom": 66}, {"atoms": "Al6–O9", "group": "OH₂", "length_ang": 1.898, "bond_order": 0.4, "charge": -0.73, "hydrogen_bonds_accepted": 0, "angle_from_the_leaving_atom": 80}, {"atoms": "Al6–F10", "group": "F", "length_ang": 1.707, "bond_order": 0.55, "charge": -0.66, "hydrogen_bonds_accepted": 0, "angle_from_the_leaving_atom": 167}, {"atoms": "Al6–O13", "group": "OH₂", "length_ang": 1.889, "bond_order": 0.4, "charge": -0.73, "hydrogen_bonds_accepted": 0, "angle_from_the_leaving_atom": 80}], "other_changing_bonds": [{"atoms": "N5–H18", "length_ang": 1.861, "bond_order": 0.09}]}, {"point": "the products' complex", "molecules": "AlH₁₂NO₅²⁺ + AlH₃O₃F⁻ + 2 H₂O", "free_energy_at_25_C_kJ_per_mol": {"ωB97M-V": -150.1, "PBE0-D3(BJ)": -135.4, "r²SCAN-D4": -150.3, "LC-ωPBE-D3(BJ)": -140.5, "CCSD(T)": -152.0, "ωB97M-V in C-PCM": -167.0}, "energy_without_thermal_terms_by_ωB97M-V_kJ_per_mol": -249.2, "centre": "Al6", "centre's_charge": 1.59, "centre's_neighbours": [{"atoms": "Al6–N5", "group": "NH₃(Al), which leaves", "length_ang": 5.651, "bond_order": 0, "charge": -0.8, "hydrogen_bonds_accepted": 0}, {"atoms": "Al6–O8", "group": "OH", "length_ang": 1.761, "bond_order": 0.57, "charge": -0.94, "hydrogen_bonds_accepted": 1}, {"atoms": "Al6–O9", "group": "OH", "length_ang": 1.768, "bond_order": 0.56, "charge": -0.93, "hydrogen_bonds_accepted": 1}, {"atoms": "Al6–F10", "group": "F", "length_ang": 1.706, "bond_order": 0.57, "charge": -0.66, "hydrogen_bonds_accepted": 0}, {"atoms": "Al6–O13", "group": "OH", "length_ang": 1.776, "bond_order": 0.53, "charge": -0.9, "hydrogen_bonds_accepted": 2}]}], "barrier": {"at_25_C_kJ_per_mol": {"ωB97M-V": 77.0, "PBE0-D3(BJ)": 73.6, "r²SCAN-D4": 72.0, "LC-ωPBE-D3(BJ)": 80.8, "CCSD(T)": 76.5, "ωB97M-V in C-PCM": 78.3}, "range_over_the_methods_kJ_per_mol": 8.8, "that_range_as_percent_of_ωB97M-V's_barrier": 11, "by_ωB97M-V_it_runs": "from intermediate 1 to saddle 2", "its_parts_by_ωB97M-V_kJ_per_mol": {"energy_in_a_vacuum": 94.6, "the_continuum": -14.5, "zero_point_energy": -3.7, "thermal_enthalpy": -1.8, "minus_T_times_entropy": 2.4}, "the_same_rise_by_the_structures'_B3LYP-D4_kJ_per_mol": 71.5}, "rates": [{"celsius": 25, "barrier_by_ωB97M-V_kJ_per_mol": 77.0, "log10_of_the_rate_per_second_with_1_mol_per_L_of_etchant_with_its_parts_together": {"ωB97M-V": -0.7, "PBE0-D3(BJ)": -0.1, "r²SCAN-D4": 0.2, "LC-ωPBE-D3(BJ)": -1.4, "CCSD(T)": -0.6, "ωB97M-V in C-PCM": -0.9}}, {"celsius": 80, "barrier_by_ωB97M-V_kJ_per_mol": 77.6, "log10_of_the_rate_per_second_with_1_mol_per_L_of_etchant_with_its_parts_together": {"ωB97M-V": 1.4, "PBE0-D3(BJ)": 1.9, "r²SCAN-D4": 2.1, "LC-ωPBE-D3(BJ)": 0.8, "CCSD(T)": 1.5, "ωB97M-V in C-PCM": 1.2}}], "net_reaction": {"about": "That bond's reaction with the neutral reagent, between separate molecules in the continuum with no explicit water, each at 1 mol/L but for water, which is pure. The form of [OH][Al]([OH])(<-[OH2])[NH][Al]([OH])([OH])<-[OH2] that is used has NH₂(Al)(Al) and OH(Al) in place of the named form's NH(Al)(Al) and OH₂(Al), since none was found that is clearly lower by ωB97M-V. The form of [NH2][Al]([OH])([OH])<-[OH2] that is used has NH₃(Al) and OH(Al) in place of the named form's NH₂(Al) and OH₂(Al), since none was found that is clearly lower by ωB97M-V. Against eight measured equilibria, ωB97M-V's net reactions are 28 kJ/mol (109%) too favourable for the four in which HF replaces a borate's OH, and 6 (47%) off on average for the rest. Against the NBS tables (Wagman et al., J. Phys. Chem. Ref. Data 11, Suppl. 2, 1982), ωB97M-V in SMD hydrates a lone HF 14 kJ/mol (43%) too weakly, and a water 4 kJ/mol (16%) too strongly, which by itself makes the side with HF too high.", "smiles": "F + [OH][Al]([OH])(<-[OH2])[NH][Al]([OH])([OH])<-[OH2] >> [NH2][Al]([OH])([OH])<-[OH2] + [OH][Al]([OH])(<-[OH2])[F]", "free_energy_at_25_C_kJ_per_mol": {"ωB97M-V": -92.0, "PBE0-D3(BJ)": -82.6, "r²SCAN-D4": -89.3, "LC-ωPBE-D3(BJ)": -86.6, "CCSD(T)": -95.7, "ωB97M-V in C-PCM": -84.1}, "energy_without_thermal_terms_by_ωB97M-V_kJ_per_mol": -79.5}, "starts_in_the_search": 10688, "series": ["M(OH)₂(H₂O)–NHM(OH)₂(H₂O), in which what changes is the element M", "Al(OH)₂(H₂O)–NHAl(OH)₂(H₂O) with each etchant"], "structures_ang": {"the separate cluster": ["O 1.614 1.136 1.628", "Al 1.517 0.508 0.015", "O 2.827 0.975 -1.020", "O 1.413 -1.341 0.063", "N -0.236 0.937 -0.591", "Al -1.730 -0.054 0.120", "O -2.126 0.526 1.719", "O -3.175 0.139 -0.840", "O -1.031 -1.698 0.063", "H 2.448 1.080 2.113", "H 1.915 -1.864 -0.584", "H -0.255 0.839 -1.614", "H 0.401 -1.661 0.070", "H -0.409 1.936 -0.425", "H -1.412 0.585 2.367", "H -3.188 -0.247 -1.725", "H -1.440 -2.419 0.561", "H 2.867 0.623 -1.920"], "the reactants' complex": ["O -0.254 -4.133 2.369", "Al 0.368 -2.638 1.728", "O 1.710 -2.970 0.614", "O 0.886 -1.402 2.884", "N -0.874 -1.617 0.698", "Al -0.266 -0.004 -0.255", "O 0.461 1.527 -1.177", "O 0.569 0.632 1.344", "O -1.234 -0.467 -1.871", "F -3.079 1.212 -1.972", "O 1.256 -0.979 -0.926", "O 2.233 2.630 0.582", "O -1.880 0.987 0.226", "O -1.262 3.016 -2.487", "H -0.972 -4.101 3.015", "H 1.749 -3.831 0.175", "H 1.675 -1.543 3.425", "H 0.809 -0.063 2.044", "H -1.651 -1.336 1.306", "H 1.118 2.082 -0.696", "H 1.277 1.314 1.277", "H -0.713 -0.584 -2.680", "H -2.018 0.147 -2.084", "H 2.042 -0.482 -1.202", "H -1.751 1.803 0.734", "H -0.156 2.133 -1.695", "H 1.558 -1.803 -0.400", "H 3.188 2.510 0.453", "H 2.129 3.519 0.956", "H -2.486 1.199 -0.557", "H -1.311 -2.238 0.010", "H -2.036 2.398 -2.401", "H -1.082 3.082 -3.437"], "saddle 1": ["O -0.324 2.077 2.117", "Al -0.372 0.763 0.627", "O -1.810 -1.884 2.786", "O 1.412 1.371 0.262", "N -0.507 -0.518 -0.860", "Al 0.695 -0.409 -2.347", "O 1.793 -1.741 -1.868", "O 1.770 1.024 -2.211", "O 0.086 -0.848 -3.935", "F -0.857 1.525 -2.785", "O 0.380 -0.534 1.830", "O -1.123 2.068 -0.498", "O 2.315 -1.856 0.721", "O -2.132 0.334 1.352", "H 0.291 2.825 2.041", "H -1.166 2.434 2.445", "H 1.672 1.301 -0.741", "H 2.147 1.006 0.781", "H -0.437 -1.465 -0.475", "H 2.593 -1.862 -2.397", "H 1.371 1.804 -2.626", "H -0.529 -0.190 -4.289", "H -2.043 -2.753 2.420", "H -1.018 1.881 -1.584", "H -1.464 -0.461 -1.222", "H 1.132 -1.097 1.441", "H -0.250 -1.146 2.274", "H -0.956 3.004 -0.313", "H -2.063 -1.915 3.722", "H 2.143 -1.849 -0.271", "H 2.372 -2.791 0.972", "H -2.224 -0.509 1.871", "H -2.897 0.409 0.759"], "intermediate 1": ["O -2.404 1.757 1.161", "Al -1.915 0.512 0.017", "O -2.805 -1.007 -0.071", "O -1.750 1.260 -1.585", "N -0.213 -0.008 0.688", "Al 1.491 0.311 -0.251", "O 1.895 1.696 1.062", "O 0.957 -0.986 -1.601", "O 0.769 1.680 -1.452", "F 3.078 0.506 -0.973", "O 0.945 -3.354 0.919", "O -0.953 -2.735 -1.009", "O 2.287 -1.084 0.893", "O -0.155 3.191 1.753", "H -3.166 2.314 0.948", "H -3.675 -1.020 -0.493", "H -1.966 0.715 -2.356", "H 0.251 -1.681 -1.445", "H -0.275 -1.014 0.876", "H 2.674 2.244 0.881", "H 1.649 -1.380 -2.152", "H 0.949 2.602 -1.213", "H -0.235 1.604 -1.618", "H 0.203 -3.235 0.281", "H 1.811 -1.971 0.941", "H 1.142 2.317 1.331", "H 0.525 -3.559 1.769", "H -1.271 -3.352 -1.685", "H -1.740 -2.196 -0.713", "H 3.214 -1.275 0.678", "H -0.126 0.396 1.626", "H -1.012 2.730 1.540", "H -0.180 4.021 1.253"], "saddle 2": ["O 2.206 -0.580 0.101", "Al 1.093 -0.984 1.451", "O 2.093 -1.447 2.809", "O -0.010 -2.275 0.876", "N -0.081 0.451 1.618", "Al -1.014 0.688 -1.107", "O -0.643 -1.125 -1.367", "O -1.199 2.300 -0.085", "O 0.828 1.069 -1.358", "F -1.600 1.204 -2.624", "O 1.728 -1.778 -2.311", "O 0.876 3.776 -0.977", "O -2.614 0.125 -0.276", "O -2.616 -1.861 1.343", "H 3.124 -0.362 0.315", "H 1.659 -1.645 3.650", "H 0.324 -3.179 0.795", "H -0.846 1.920 0.769", "H -0.886 0.223 2.207", "H 0.184 -1.354 -1.893", "H -0.569 3.022 -0.344", "H 1.478 0.509 -0.812", "H 1.082 2.019 -1.271", "H 1.841 -2.741 -2.320", "H -3.174 0.815 0.116", "H -0.524 -1.685 -0.529", "H 2.074 -1.479 -1.433", "H 0.801 4.367 -1.743", "H 1.459 4.233 -0.349", "H -2.654 -0.688 0.351", "H 0.394 1.225 2.095", "H -1.666 -2.147 1.261", "H -3.147 -2.615 1.042"], "the products' complex": ["O 1.349 1.648 -1.638", "Al 0.011 0.802 -0.746", "O 1.158 -0.708 -0.281", "O -0.577 -0.145 -2.384", "N -1.274 2.272 -1.251", "Al 0.095 -1.090 3.079", "O 1.125 0.866 -4.140", "O -1.526 -0.524 2.688", "O 1.117 0.351 3.006", "F 0.205 -1.869 4.592", "O 0.355 1.690 0.944", "O -1.430 -0.139 0.109", "O 0.490 -2.217 1.765", "O -1.381 -2.796 -0.144", "H 2.233 1.602 -1.250", "H 2.116 -0.560 -0.293", "H -0.666 -1.111 -2.341", "H -1.228 2.488 -2.251", "H -2.250 2.040 -1.048", "H 1.855 0.288 -4.411", "H -1.896 0.188 3.227", "H -0.008 0.065 -3.180", "H 0.707 1.179 1.758", "H 2.076 0.252 3.080", "H 1.137 -2.916 1.935", "H 0.953 -1.309 0.503", "H 0.865 2.512 0.879", "H -1.504 -0.143 1.116", "H 1.398 1.248 -3.252", "H -1.525 -1.106 -0.118", "H -1.076 3.150 -0.762", "H -0.742 -2.760 0.610", "H -2.164 -3.251 0.202"]}, "run_times": ["search by a learned potential (OrbMol-v2) plus a model of solvation (33 atoms): 937 s on 32 vCPUs (AMD EPYC).", "convergence of saddles, with the descents to their ends, by B3LYP-D4 in C-PCM water, in PySCF, 3 runs (33 atoms): 798 to 1,277 s each on 16 vCPUs (Intel Xeon).", "relaxation of the lowest candidates by B3LYP-D4 in C-PCM water, in PySCF, 4 runs (33 atoms): 419 to 684 s each on 16 vCPUs (AMD EPYC, Intel Xeon).", "search by a learned potential (OrbMol-v2) plus a model of solvation, 10 runs (11 to 33 atoms): 48 to 1,248 s each on 16 vCPUs (AMD EPYC, Intel Xeon).", "vibrations by B3LYP-D4 in C-PCM water, in PySCF, 5 runs (33 atoms): 904 to 1,071 s each on 32 vCPUs (AMD EPYC, Intel Xeon).", "def2-TZVPD single points in PySCF, in four functionals in SMD water, and in ωB97M-V also in C-PCM and a vacuum, 7 runs (33 atoms): 853 to 1,657 s each on 8 vCPUs (AMD EPYC).", "relaxation of the lowest candidates by B3LYP-D4 in C-PCM water, in PySCF (18 atoms): 235 s on 8 vCPUs (Intel Xeon).", "vibrations by B3LYP-D4 in C-PCM water, in PySCF (18 atoms): 231 s on 16 vCPUs (AMD EPYC).", "relaxation of the lowest candidates by B3LYP-D4 in C-PCM water, in PySCF, 8 runs (2 to 15 atoms): 12 to 165 s each on 4 vCPUs (AMD EPYC, Intel Xeon).", "vibrations by B3LYP-D4 in C-PCM water, in PySCF, 4 runs (2 to 15 atoms): 7 to 311 s each on 4 vCPUs (AMD EPYC, Intel Xeon).", "search by a learned potential (OrbMol-v2) plus a model of solvation, 2 runs (2 to 9 atoms): 11 to 191 s each on 4 vCPUs (AMD EPYC).", "def2-TZVPD single points in PySCF, in four functionals in SMD water, and in ωB97M-V also in C-PCM and a vacuum, 5 runs (2 to 18 atoms): 11 to 391 s each on 4 vCPUs (AMD EPYC, Intel Xeon)."]}